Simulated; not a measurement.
{"material": "amorphous Y₂O₃ on 4H-SiC", "family": "amorphous insulators on GaN and silicon carbide", "design": {"channel": "4H-SiC", "host": "Y", "guest": null, "share": 0.3, "nitrogen": 0}, "what": "one periodic stack of amorphous Y₂O₃ and 4H-SiC(0001), with two interfaces", "formula": "Y36C120H24O66Si120", "method": "Quenched from the melt with the learned potential PET-MAD, and partly relaxed in r²SCAN with the channel's inner planes held. The barriers use this stack's line-up, HSE06 edges for the channel, and dielectric-dependent PBE0 edges for the vibrating glass. The channel is two mirrored halves, whose backs are capped with hydrogen and face each other across a gap.", "check_against_measurements": {"summary": "Barriers for holes were compared with 18 photoemission values from three groups, mostly of simple oxides on GaN. A change of insulator within one group's values was 0.63 eV off, against 1.03 eV for predicting no change, but among the metal oxides alone it was hardly better than predicting no change. Barriers for electrons failed the same check (1.6 eV off, no better than no change), and oxynitrides, the interface's own dipole and the other properties are unchecked.", "properties": {"barrier for holes": {"bar": "missed, with an error in a change of 0.63 eV, where 0.5 was allowed and predicting no change gives 1.03", "least_change_taken_as_resolved": "0.65 eV"}}, "failed": {"barrier for electrons": "an error in a change of 1.63 eV, against a bar of 0.50 and 1.60 for predicting no change"}}, "caveats": ["The hybrid's gaps of these glasses can miss those of real films by about 2 eV either way. Silica's is 9.9 eV against a measured 8.9 (Afanas'ev and Stesmans, 2000), and MgO's barriers on GaN are 2.3 eV for holes and 0.1 for electrons, against a measured 1.2 and 2.8 (Supardan and colleagues, 2019)."], "caution": "Some of these results are doubtful; see the notes after them.", "quench_ps": 13.8, "barriers_ev": {"electrons": -0.529, "holes": 2.852}, "r2scan_gap_at_one_k_point_ev": 2.474, "largest_force_left_ev_angstrom": 0.081, "structure_from_learned_potential": {"lattice_angstrom": [[9.228, 5.328, 0.0], [-9.228, 5.328, 0.0], [0.0, 0.0, 45.218]], "sites_fractional": [["Si", 0.9994, 0.5015, 0.6062], ["Si", 0.1687, 0.8401, 0.6065], ["Si", 0.9982, 0.9997, 0.6049], ["Si", 0.1663, 0.3342, 0.6047], ["Si", 0.3308, 0.6681, 0.6088], ["Si", 0.3333, 0.1717, 0.6064], ["Si", 0.502, 0.5036, 0.6071], ["Si", 0.6693, 0.8375, 0.6068], ["Si", 0.5013, 0.0032, 0.6067], ["Si", 0.6668, 0.3386, 0.6073], ["Si", 0.8373, 0.6708, 0.6068], ["Si", 0.8307, 0.1707, 0.605], ["C", 0.1675, 0.6704, 0.5934], ["C", 0.3358, 0.0049, 0.5926], ["C", 0.1661, 0.1671, 0.5916], ["C", 0.3345, 0.504, 0.5932], ["C", 0.4988, 0.8341, 0.5936], ["C", 0.5004, 0.3371, 0.5926], ["C", 0.6689, 0.6698, 0.5931], ["C", 0.8329, 0.0036, 0.5919], ["C", 0.6646, 0.1704, 0.5924], ["C", 0.8334, 0.5026, 0.5926], ["C", 0.001, 0.835, 0.5918], ["C", 0.9997, 0.3354, 0.5917], ["Si", 0.1672, 0.6674, 0.551], ["Si", 0.3339, 0.0009, 0.5507], ["Si", 0.1667, 0.1665, 0.5501], ["Si", 0.3339, 0.5014, 0.5509], ["Si", 0.4992, 0.833, 0.5511], ["Si", 0.5002, 0.334, 0.5507], ["Si", 0.667, 0.667, 0.5509], ["Si", 0.833, 0.0005, 0.5503], ["Si", 0.6659, 0.1673, 0.5505], ["Si", 0.8331, 0.5004, 0.5507], ["Si", 0.0001, 0.8332, 0.5503], ["Si", 0.9998, 0.3336, 0.5502], ["C", 0.1667, 0.5, 0.5366], ["C", 0.3333, 0.8333, 0.5366], ["C", 0.1667, 1.0, 0.5366], ["C", 0.3333, 0.3333, 0.5366], ["C", 0.5, 0.6667, 0.5366], ["C", 0.5, 0.1667, 0.5366], ["C", 0.6667, 0.5, 0.5366], ["C", 0.8333, 0.8333, 0.5366], ["C", 0.6667, 1.0, 0.5366], ["C", 0.8333, 0.3333, 0.5366], ["C", 0.0, 0.6667, 0.5366], ["C", 0.0, 0.1667, 0.5366], ["Si", 0.1667, 0.5, 0.4947], ["Si", 0.3333, 0.8333, 0.4947], ["Si", 0.1667, 1.0, 0.4947], ["Si", 0.3333, 0.3333, 0.4947], ["Si", 0.5, 0.6667, 0.4947], ["Si", 0.5, 0.1667, 0.4947], ["Si", 0.6667, 0.5, 0.4947], ["Si", 0.8333, 0.8333, 0.4947], ["Si", 0.6667, 1.0, 0.4947], ["Si", 0.8333, 0.3333, 0.4947], ["Si", 0.0, 0.6667, 0.4947], ["Si", 0.0, 0.1667, 0.4947], ["C", 0.1667, 0.6667, 0.4807], ["C", 0.3333, 0.0, 0.4807], ["C", 0.1667, 0.1667, 0.4807], ["C", 0.3333, 0.5, 0.4807], ["C", 0.5, 0.8333, 0.4807], ["C", 0.5, 0.3333, 0.4807], ["C", 0.6667, 0.6667, 0.4807], ["C", 0.8333, 0.0, 0.4807], ["C", 0.6667, 0.1667, 0.4807], ["C", 0.8333, 0.5, 0.4807], ["C", 0.0, 0.8333, 0.4807], ["C", 0.0, 0.3333, 0.4807], ["Si", 0.1667, 0.6667, 0.439], ["Si", 0.3333, 0.0, 0.439], ["Si", 0.1667, 0.1667, 0.439], ["Si", 0.3333, 0.5, 0.439], ["Si", 0.5, 0.8333, 0.439], ["Si", 0.5, 0.3333, 0.439], ["Si", 0.6667, 0.6667, 0.439], ["Si", 0.8333, 0.0, 0.439], ["Si", 0.6667, 0.1667, 0.439], ["Si", 0.8333, 0.5, 0.439], ["Si", 0.0, 0.8333, 0.439], ["Si", 0.0, 0.3333, 0.439], ["C", 1.0, 0.5, 0.4252], ["C", 0.1667, 0.8333, 0.4252], ["C", 0.0, 0.0, 0.4252], ["C", 0.1667, 0.3333, 0.4252], ["C", 0.3333, 0.6667, 0.4252], ["C", 0.3333, 0.1667, 0.4252], ["C", 0.5, 0.5, 0.4252], ["C", 0.6667, 0.8333, 0.4252], ["C", 0.5, 1.0, 0.4252], ["C", 0.6667, 0.3333, 0.4252], ["C", 0.8333, 0.6667, 0.4252], ["C", 0.8333, 0.1667, 0.4252], ["Si", 1.0, 0.5, 0.3833], ["Si", 0.1667, 0.8333, 0.3833], ["Si", 0.0, 0.0, 0.3833], ["Si", 0.1667, 0.3333, 0.3833], ["Si", 0.3333, 0.6667, 0.3833], ["Si", 0.3333, 0.1667, 0.3833], ["Si", 0.5, 0.5, 0.3833], ["Si", 0.6667, 0.8333, 0.3833], ["Si", 0.5, 1.0, 0.3833], ["Si", 0.6667, 0.3333, 0.3833], ["Si", 0.8333, 0.6667, 0.3833], ["Si", 0.8333, 0.1667, 0.3833], ["C", 0.1667, 0.6667, 0.3694], ["C", 0.3333, 0.0, 0.3694], ["C", 0.1667, 0.1667, 0.3694], ["C", 0.3333, 0.5, 0.3694], ["C", 0.5, 0.8333, 0.3694], ["C", 0.5, 0.3333, 0.3694], ["C", 0.6667, 0.6667, 0.3694], ["C", 0.8333, 0.0, 0.3694], ["C", 0.6667, 0.1667, 0.3694], ["C", 0.8333, 0.5, 0.3694], ["C", 0.0, 0.8333, 0.3694], ["C", 0.0, 0.3333, 0.3694], ["H", 0.1667, 0.6667, 0.3457], ["H", 0.3333, 0.0, 0.3457], ["H", 0.1667, 0.1667, 0.3457], ["H", 0.3333, 0.5, 0.3457], ["H", 0.5, 0.8333, 0.3457], ["H", 0.5, 0.3333, 0.3457], ["H", 0.6667, 0.6667, 0.3457], ["H", 0.8333, 0.0, 0.3457], ["H", 0.6667, 0.1667, 0.3457], ["H", 0.8333, 0.5, 0.3457], ["H", 0.0, 0.8333, 0.3457], ["H", 0.0, 0.3333, 0.3457], ["Si", 0.0058, 0.5023, 0.0007], ["Si", 0.1669, 0.8346, 0.0015], ["Si", 0.0014, 0.0011, 0.0012], ["Si", 0.1698, 0.3333, 0.9978], ["Si", 0.3347, 0.6688, 0.0004], ["Si", 0.3396, 0.1681, 0.9989], ["Si", 0.5033, 0.5041, 0.9984], ["Si", 0.671, 0.8368, 0.9999], ["Si", 0.5015, 0.9981, 0.999], ["Si", 0.6724, 0.3356, 0.998], ["Si", 0.8362, 0.6691, 0.9994], ["Si", 0.8363, 0.1675, 0.9999], ["C", 0.1691, 0.6689, 0.0147], ["C", 0.3365, 0.0012, 0.0137], ["C", 0.1716, 0.1684, 0.013], ["C", 0.3351, 0.5005, 0.0128], ["C", 0.5027, 0.8341, 0.0139], ["C", 0.5052, 0.3366, 0.0122], ["C", 0.6687, 0.6684, 0.0133], ["C", 0.8356, 0.0021, 0.0144], ["C", 0.6683, 0.1677, 0.0128], ["C", 0.8363, 0.5009, 0.0132], ["C", 0.0006, 0.8343, 0.0146], ["C", 0.0038, 0.3337, 0.0134], ["Si", 0.1671, 0.667, 0.0561], ["Si", 0.3341, 0.0005, 0.0555], ["Si", 0.1679, 0.1674, 0.0552], ["Si", 0.3336, 0.4998, 0.0551], ["Si", 0.5005, 0.8335, 0.0556], ["Si", 0.5011, 0.3341, 0.0549], ["Si", 0.6667, 0.6668, 0.0553], ["Si", 0.8334, 0.0003, 0.0559], ["Si", 0.6668, 0.1671, 0.0551], ["Si", 0.8333, 0.4998, 0.0553], ["Si", 0.9997, 0.8333, 0.056], ["Si", 0.0009, 0.3332, 0.0554], ["C", 0.1667, 0.5, 0.0695], ["C", 0.3333, 0.8333, 0.0695], ["C", 0.1667, 1.0, 0.0695], ["C", 0.3333, 0.3333, 0.0695], ["C", 0.5, 0.6667, 0.0695], ["C", 0.5, 0.1667, 0.0695], ["C", 0.6667, 0.5, 0.0695], ["C", 0.8333, 0.8333, 0.0695], ["C", 0.6667, 1.0, 0.0695], ["C", 0.8333, 0.3333, 0.0695], ["C", 0.0, 0.6667, 0.0695], ["C", 0.0, 0.1667, 0.0695], ["Si", 0.1667, 0.5, 0.1114], ["Si", 0.3333, 0.8333, 0.1114], ["Si", 0.1667, 1.0, 0.1114], ["Si", 0.3333, 0.3333, 0.1114], ["Si", 0.5, 0.6667, 0.1114], ["Si", 0.5, 0.1667, 0.1114], ["Si", 0.6667, 0.5, 0.1114], ["Si", 0.8333, 0.8333, 0.1114], ["Si", 0.6667, 1.0, 0.1114], ["Si", 0.8333, 0.3333, 0.1114], ["Si", 0.0, 0.6667, 0.1114], ["Si", 0.0, 0.1667, 0.1114], ["C", 0.1667, 0.6667, 0.1253], ["C", 0.3333, 0.0, 0.1253], ["C", 0.1667, 0.1667, 0.1253], ["C", 0.3333, 0.5, 0.1253], ["C", 0.5, 0.8333, 0.1253], ["C", 0.5, 0.3333, 0.1253], ["C", 0.6667, 0.6667, 0.1253], ["C", 0.8333, 0.0, 0.1253], ["C", 0.6667, 0.1667, 0.1253], ["C", 0.8333, 0.5, 0.1253], ["C", 0.0, 0.8333, 0.1253], ["C", 0.0, 0.3333, 0.1253], ["Si", 0.1667, 0.6667, 0.1671], ["Si", 0.3333, 0.0, 0.1671], ["Si", 0.1667, 0.1667, 0.1671], ["Si", 0.3333, 0.5, 0.1671], ["Si", 0.5, 0.8333, 0.1671], ["Si", 0.5, 0.3333, 0.1671], ["Si", 0.6667, 0.6667, 0.1671], ["Si", 0.8333, 0.0, 0.1671], ["Si", 0.6667, 0.1667, 0.1671], ["Si", 0.8333, 0.5, 0.1671], ["Si", 0.0, 0.8333, 0.1671], ["Si", 0.0, 0.3333, 0.1671], ["C", 1.0, 0.5, 0.1809], ["C", 0.1667, 0.8333, 0.1809], ["C", 0.0, 0.0, 0.1809], ["C", 0.1667, 0.3333, 0.1809], ["C", 0.3333, 0.6667, 0.1809], ["C", 0.3333, 0.1667, 0.1809], ["C", 0.5, 0.5, 0.1809], ["C", 0.6667, 0.8333, 0.1809], ["C", 0.5, 1.0, 0.1809], ["C", 0.6667, 0.3333, 0.1809], ["C", 0.8333, 0.6667, 0.1809], ["C", 0.8333, 0.1667, 0.1809], ["Si", 1.0, 0.5, 0.2227], ["Si", 0.1667, 0.8333, 0.2227], ["Si", 0.0, 0.0, 0.2227], ["Si", 0.1667, 0.3333, 0.2227], ["Si", 0.3333, 0.6667, 0.2227], ["Si", 0.3333, 0.1667, 0.2227], ["Si", 0.5, 0.5, 0.2227], ["Si", 0.6667, 0.8333, 0.2227], ["Si", 0.5, 1.0, 0.2227], ["Si", 0.6667, 0.3333, 0.2227], ["Si", 0.8333, 0.6667, 0.2227], ["Si", 0.8333, 0.1667, 0.2227], ["C", 0.1667, 0.6667, 0.2367], ["C", 0.3333, 0.0, 0.2367], ["C", 0.1667, 0.1667, 0.2367], ["C", 0.3333, 0.5, 0.2367], ["C", 0.5, 0.8333, 0.2367], ["C", 0.5, 0.3333, 0.2367], ["C", 0.6667, 0.6667, 0.2367], ["C", 0.8333, 0.0, 0.2367], ["C", 0.6667, 0.1667, 0.2367], ["C", 0.8333, 0.5, 0.2367], ["C", 0.0, 0.8333, 0.2367], ["C", 0.0, 0.3333, 0.2367], ["H", 0.1667, 0.6667, 0.2603], ["H", 0.3333, 0.0, 0.2603], ["H", 0.1667, 0.1667, 0.2603], ["H", 0.3333, 0.5, 0.2603], ["H", 0.5, 0.8333, 0.2603], ["H", 0.5, 0.3333, 0.2603], ["H", 0.6667, 0.6667, 0.2603], ["H", 0.8333, 0.0, 0.2603], ["H", 0.6667, 0.1667, 0.2603], ["H", 0.8333, 0.5, 0.2603], ["H", 0.0, 0.8333, 0.2603], ["H", 0.0, 0.3333, 0.2603], ["Y", 0.0126, 0.855, 0.6756], ["O", 0.4969, 0.8298, 0.7529], ["O", 0.6699, 0.3473, 0.6436], ["O", 0.175, 0.8594, 0.6425], ["Y", 0.5215, 0.1501, 0.929], ["O", 0.9487, 0.3537, 0.8497], ["O", 0.3259, 0.6672, 0.6463], ["Y", 0.0981, 0.7343, 0.8038], ["O", 0.8831, 0.5246, 0.8057], ["O", 0.0001, 0.4961, 0.642], ["O", 0.2345, 0.5716, 0.8107], ["O", 0.5, 0.9916, 0.9628], ["Y", 0.2486, 0.5659, 0.861], ["O", 0.492, 0.3074, 0.6975], ["Y", 0.4588, 0.3107, 0.8624], ["O", 0.8416, 0.9728, 0.7534], ["Y", 0.6963, 0.0686, 0.7454], ["O", 0.3593, 0.0641, 0.7646], ["O", 0.4823, 0.3111, 0.8084], ["O", 0.8387, 0.7232, 0.7053], ["Y", 0.1648, 0.0027, 0.9367], ["O", 0.0269, 0.0088, 0.9033], ["O", 0.8214, 0.9801, 0.8537], ["Y", 0.6644, 0.7478, 0.8625], ["O", 0.1197, 0.6978, 0.855], ["O", 0.528, 0.1288, 0.8527], ["Y", 0.3298, 0.4285, 0.9269], ["O", 0.3063, 0.9405, 0.9098], ["O", 0.8238, 0.1765, 0.6413], ["Y", 0.5321, 0.1221, 0.8021], ["O", 0.8411, 0.169, 0.9635], ["Y", 0.6952, 0.7345, 0.7367], ["O", 0.6614, 0.7313, 0.807], ["Y", 0.4749, 0.2929, 0.7457], ["O", 0.3319, 0.1793, 0.6428], ["O", 0.034, 0.9016, 0.801], ["Y", 0.9862, 0.1601, 0.6674], ["O", 0.8601, 0.4478, 0.7], ["Y", 0.882, 0.3441, 0.9319], ["O", 0.9496, 0.3125, 0.7593], ["Y", 0.8719, 0.4714, 0.7485], ["O", 0.7183, 0.3075, 0.8972], ["Y", 0.6769, 0.53, 0.8045], ["O", 0.4698, 0.331, 0.9106], ["Y", 0.1566, 0.6823, 0.9335], ["O", 0.2545, 0.2607, 0.7584], ["O", 0.2757, 0.3746, 0.8738], ["Y", 0.3563, 0.03, 0.6727], ["O", 0.3302, 0.6747, 0.9643], ["O", 0.6701, 0.0242, 0.7989], ["Y", 0.8544, 0.9643, 0.803], ["O", 0.2952, 0.6141, 0.9087], ["O", 0.9454, 0.57, 0.9104], ["Y", 0.6883, 0.5366, 0.6762], ["O", 0.0187, 0.5078, 0.9645], ["O", 0.9365, 0.2116, 0.9021], ["O", 0.6703, 0.528, 0.7555], ["O", 0.4654, 0.744, 0.8522], ["Y", 0.0305, 0.3726, 0.8042], ["Y", 0.7388, 0.139, 0.8701], ["Y", 0.3038, 0.936, 0.861], ["O", 0.8395, 0.141, 0.704], ["O", 0.6296, 0.6967, 0.909], ["O", 0.8474, 0.6781, 0.6433], ["O", 0.6383, 0.0059, 0.909], ["O", 0.5271, 0.0222, 0.7036], ["O", 0.505, 0.0054, 0.6437], ["Y", 0.4641, 0.7719, 0.8025], ["O", 0.5063, 0.509, 0.9616], ["Y", 0.1136, 0.5603, 0.6805], ["Y", 0.3089, 0.8599, 0.7411], ["O", 0.6783, 0.8501, 0.9637], ["O", 0.1654, 0.3269, 0.6407], ["Y", 0.5068, 0.8022, 0.9322], ["O", 0.3482, 0.1626, 0.9623], ["Y", 0.0645, 0.1556, 0.8672], ["O", 0.249, 0.1059, 0.8501], ["O", 0.0554, 0.1825, 0.8137], ["Y", 0.3296, 0.3529, 0.6743], ["Y", 0.7179, 0.2284, 0.6779], ["O", 0.1577, 0.8337, 0.9653], ["O", 0.1206, 0.0915, 0.6952], ["Y", 0.8867, 0.5136, 0.8645], ["Y", 0.0584, 0.2076, 0.7343], ["O", 0.6805, 0.3362, 0.9605], ["O", 0.8336, 0.6673, 0.9636], ["O", 0.989, 0.9913, 0.641], ["O", 0.1483, 0.3788, 0.6975], ["O", 0.2074, 0.8098, 0.6971], ["O", 0.998, 0.0003, 0.965], ["O", 0.5482, 0.6498, 0.6993], ["Y", 0.2227, 0.1262, 0.7986], ["Y", 0.5189, 0.8109, 0.6737], ["O", 0.3428, 0.895, 0.8117], ["O", 0.6823, 0.5383, 0.8554], ["O", 0.1755, 0.3312, 0.9615], ["O", 0.6588, 0.2534, 0.7597], ["Y", 0.855, 0.0148, 0.9315], ["Y", 0.6898, 0.5386, 0.9306], ["O", 0.1017, 0.6743, 0.7578], ["O", 0.5045, 0.5002, 0.6436], ["O", 0.6738, 0.8446, 0.6428]]}, "structure_after_r2scan": {"lattice_angstrom": [[9.228, 5.328, 0.0], [-9.228, 5.328, 0.0], [0.0, 0.0, 45.218]], "sites_fractional": [["Si", 0.9978, 0.499, 0.6061], ["Si", 0.1665, 0.8375, 0.6064], ["Si", 0.998, 0.9978, 0.6047], ["Si", 0.1678, 0.3338, 0.6054], ["Si", 0.3289, 0.6643, 0.6084], ["Si", 0.3327, 0.1707, 0.6069], ["Si", 0.5037, 0.5024, 0.6066], ["Si", 0.6684, 0.835, 0.6069], ["Si", 0.5003, 0.0012, 0.6064], ["Si", 0.666, 0.3341, 0.6064], ["Si", 0.8355, 0.6678, 0.6061], ["Si", 0.832, 0.1677, 0.6048], ["C", 0.166, 0.6681, 0.5935], ["C", 0.3346, 0.0031, 0.5928], ["C", 0.1657, 0.1664, 0.592], ["C", 0.335, 0.5022, 0.5932], ["C", 0.4978, 0.832, 0.5938], ["C", 0.5003, 0.335, 0.5925], ["C", 0.6687, 0.6689, 0.5927], ["C", 0.8323, 0.0008, 0.5918], ["C", 0.6653, 0.1674, 0.5922], ["C", 0.8323, 0.4998, 0.5923], ["C", 0.0, 0.833, 0.5916], ["C", 0.0006, 0.3342, 0.592], ["Si", 0.1668, 0.667, 0.551], ["Si", 0.3336, 0.0007, 0.5507], ["Si", 0.1666, 0.1664, 0.5504], ["Si", 0.3339, 0.5007, 0.5508], ["Si", 0.499, 0.8325, 0.5511], ["Si", 0.5, 0.3334, 0.5507], ["Si", 0.6671, 0.6669, 0.5507], ["Si", 0.8329, 0.9998, 0.5503], ["Si", 0.666, 0.1667, 0.5504], ["Si", 0.8329, 0.4998, 0.5506], ["Si", 0.9999, 0.8329, 0.5502], ["Si", 0.0001, 0.3333, 0.5503], ["C", 0.1667, 0.5, 0.5366], ["C", 0.3333, 0.8333, 0.5366], ["C", 0.1667, 1.0, 0.5366], ["C", 0.3333, 0.3333, 0.5366], ["C", 0.5, 0.6667, 0.5366], ["C", 0.5, 0.1667, 0.5366], ["C", 0.6667, 0.5, 0.5366], ["C", 0.8333, 0.8333, 0.5366], ["C", 0.6667, 1.0, 0.5366], ["C", 0.8333, 0.3333, 0.5366], ["C", 0.0, 0.6667, 0.5366], ["C", 0.0, 0.1667, 0.5366], ["Si", 0.1667, 0.5, 0.4947], ["Si", 0.3333, 0.8333, 0.4947], ["Si", 0.1667, 1.0, 0.4947], ["Si", 0.3333, 0.3333, 0.4947], ["Si", 0.5, 0.6667, 0.4947], ["Si", 0.5, 0.1667, 0.4947], ["Si", 0.6667, 0.5, 0.4947], ["Si", 0.8333, 0.8333, 0.4947], ["Si", 0.6667, 1.0, 0.4947], ["Si", 0.8333, 0.3333, 0.4947], ["Si", 0.0, 0.6667, 0.4947], ["Si", 0.0, 0.1667, 0.4947], ["C", 0.1667, 0.6667, 0.4807], ["C", 0.3333, 0.0, 0.4807], ["C", 0.1667, 0.1667, 0.4807], ["C", 0.3333, 0.5, 0.4807], ["C", 0.5, 0.8333, 0.4807], ["C", 0.5, 0.3333, 0.4807], ["C", 0.6667, 0.6667, 0.4807], ["C", 0.8333, 0.0, 0.4807], ["C", 0.6667, 0.1667, 0.4807], ["C", 0.8333, 0.5, 0.4807], ["C", 0.0, 0.8333, 0.4807], ["C", 0.0, 0.3333, 0.4807], ["Si", 0.1667, 0.6667, 0.439], ["Si", 0.3333, 0.0, 0.439], ["Si", 0.1667, 0.1667, 0.439], ["Si", 0.3333, 0.5, 0.439], ["Si", 0.5, 0.8333, 0.439], ["Si", 0.5, 0.3333, 0.439], ["Si", 0.6667, 0.6667, 0.439], ["Si", 0.8333, 0.0, 0.439], ["Si", 0.6667, 0.1667, 0.439], ["Si", 0.8333, 0.5, 0.439], ["Si", 0.0, 0.8333, 0.439], ["Si", 0.0, 0.3333, 0.439], ["C", 1.0, 0.5, 0.4252], ["C", 0.1667, 0.8333, 0.4252], ["C", 0.0, 0.0, 0.4252], ["C", 0.1667, 0.3333, 0.4252], ["C", 0.3333, 0.6667, 0.4252], ["C", 0.3333, 0.1667, 0.4252], ["C", 0.5, 0.5, 0.4252], ["C", 0.6667, 0.8333, 0.4252], ["C", 0.5, 1.0, 0.4252], ["C", 0.6667, 0.3333, 0.4252], ["C", 0.8333, 0.6667, 0.4252], ["C", 0.8333, 0.1667, 0.4252], ["Si", 1.0, 0.5, 0.3833], ["Si", 0.1667, 0.8333, 0.3833], ["Si", 0.0, 0.0, 0.3833], ["Si", 0.1667, 0.3333, 0.3833], ["Si", 0.3333, 0.6667, 0.3833], ["Si", 0.3333, 0.1667, 0.3833], ["Si", 0.5, 0.5, 0.3833], ["Si", 0.6667, 0.8333, 0.3833], ["Si", 0.5, 1.0, 0.3833], ["Si", 0.6667, 0.3333, 0.3833], ["Si", 0.8333, 0.6667, 0.3833], ["Si", 0.8333, 0.1667, 0.3833], ["C", 0.1667, 0.6667, 0.3694], ["C", 0.3333, 0.0, 0.3694], ["C", 0.1667, 0.1667, 0.3694], ["C", 0.3333, 0.5, 0.3694], ["C", 0.5, 0.8333, 0.3694], ["C", 0.5, 0.3333, 0.3694], ["C", 0.6667, 0.6667, 0.3694], ["C", 0.8333, 0.0, 0.3694], ["C", 0.6667, 0.1667, 0.3694], ["C", 0.8333, 0.5, 0.3694], ["C", 0.0, 0.8333, 0.3694], ["C", 0.0, 0.3333, 0.3694], ["H", 0.1667, 0.6667, 0.3457], ["H", 0.3333, 0.0, 0.3457], ["H", 0.1667, 0.1667, 0.3457], ["H", 0.3333, 0.5, 0.3457], ["H", 0.5, 0.8333, 0.3457], ["H", 0.5, 0.3333, 0.3457], ["H", 0.6667, 0.6667, 0.3457], ["H", 0.8333, 0.0, 0.3457], ["H", 0.6667, 0.1667, 0.3457], ["H", 0.8333, 0.5, 0.3457], ["H", 0.0, 0.8333, 0.3457], ["H", 0.0, 0.3333, 0.3457], ["Si", 0.0023, 0.4993, 0.0008], ["Si", 0.1644, 0.8327, 0.0016], ["Si", 0.9993, 0.9992, 0.0014], ["Si", 0.1678, 0.3312, 0.9978], ["Si", 0.3314, 0.6658, 0.0005], ["Si", 0.3366, 0.1649, 0.9993], ["Si", 0.5, 0.5003, 0.999], ["Si", 0.668, 0.8334, 0.9998], ["Si", 0.4988, 0.9954, 0.9993], ["Si", 0.6691, 0.3326, 0.9985], ["Si", 0.8335, 0.6666, 0.9992], ["Si", 0.8339, 0.1656, 0.0002], ["C", 0.1663, 0.6666, 0.0146], ["C", 0.3343, 0.9986, 0.0139], ["C", 0.1694, 0.1665, 0.0131], ["C", 0.3328, 0.4985, 0.0129], ["C", 0.5004, 0.8315, 0.0138], ["C", 0.5025, 0.3337, 0.0125], ["C", 0.6665, 0.6661, 0.0133], ["C", 0.8331, 0.9998, 0.0142], ["C", 0.6659, 0.1655, 0.0129], ["C", 0.8338, 0.4988, 0.0131], ["C", 0.9981, 0.8322, 0.0145], ["C", 0.0018, 0.3318, 0.0134], ["Si", 0.1666, 0.6666, 0.056], ["Si", 0.3336, 0.9998, 0.0556], ["Si", 0.1675, 0.167, 0.0552], ["Si", 0.3331, 0.4994, 0.0551], ["Si", 0.5001, 0.8329, 0.0555], ["Si", 0.5006, 0.3334, 0.055], ["Si", 0.6664, 0.6665, 0.0553], ["Si", 0.833, 0.9998, 0.0558], ["Si", 0.6663, 0.1665, 0.0552], ["Si", 0.8329, 0.4995, 0.0553], ["Si", 0.9992, 0.8327, 0.0559], ["Si", 0.0007, 0.3328, 0.0554], ["C", 0.1667, 0.5, 0.0695], ["C", 0.3333, 0.8333, 0.0695], ["C", 0.1667, 1.0, 0.0695], ["C", 0.3333, 0.3333, 0.0695], ["C", 0.5, 0.6667, 0.0695], ["C", 0.5, 0.1667, 0.0695], ["C", 0.6667, 0.5, 0.0695], ["C", 0.8333, 0.8333, 0.0695], ["C", 0.6667, 1.0, 0.0695], ["C", 0.8333, 0.3333, 0.0695], ["C", 0.0, 0.6667, 0.0695], ["C", 0.0, 0.1667, 0.0695], ["Si", 0.1667, 0.5, 0.1114], ["Si", 0.3333, 0.8333, 0.1114], ["Si", 0.1667, 1.0, 0.1114], ["Si", 0.3333, 0.3333, 0.1114], ["Si", 0.5, 0.6667, 0.1114], ["Si", 0.5, 0.1667, 0.1114], ["Si", 0.6667, 0.5, 0.1114], ["Si", 0.8333, 0.8333, 0.1114], ["Si", 0.6667, 1.0, 0.1114], ["Si", 0.8333, 0.3333, 0.1114], ["Si", 0.0, 0.6667, 0.1114], ["Si", 0.0, 0.1667, 0.1114], ["C", 0.1667, 0.6667, 0.1253], ["C", 0.3333, 0.0, 0.1253], ["C", 0.1667, 0.1667, 0.1253], ["C", 0.3333, 0.5, 0.1253], ["C", 0.5, 0.8333, 0.1253], ["C", 0.5, 0.3333, 0.1253], ["C", 0.6667, 0.6667, 0.1253], ["C", 0.8333, 0.0, 0.1253], ["C", 0.6667, 0.1667, 0.1253], ["C", 0.8333, 0.5, 0.1253], ["C", 0.0, 0.8333, 0.1253], ["C", 0.0, 0.3333, 0.1253], ["Si", 0.1667, 0.6667, 0.1671], ["Si", 0.3333, 0.0, 0.1671], ["Si", 0.1667, 0.1667, 0.1671], ["Si", 0.3333, 0.5, 0.1671], ["Si", 0.5, 0.8333, 0.1671], ["Si", 0.5, 0.3333, 0.1671], ["Si", 0.6667, 0.6667, 0.1671], ["Si", 0.8333, 0.0, 0.1671], ["Si", 0.6667, 0.1667, 0.1671], ["Si", 0.8333, 0.5, 0.1671], ["Si", 0.0, 0.8333, 0.1671], ["Si", 0.0, 0.3333, 0.1671], ["C", 1.0, 0.5, 0.1809], ["C", 0.1667, 0.8333, 0.1809], ["C", 0.0, 0.0, 0.1809], ["C", 0.1667, 0.3333, 0.1809], ["C", 0.3333, 0.6667, 0.1809], ["C", 0.3333, 0.1667, 0.1809], ["C", 0.5, 0.5, 0.1809], ["C", 0.6667, 0.8333, 0.1809], ["C", 0.5, 1.0, 0.1809], ["C", 0.6667, 0.3333, 0.1809], ["C", 0.8333, 0.6667, 0.1809], ["C", 0.8333, 0.1667, 0.1809], ["Si", 1.0, 0.5, 0.2227], ["Si", 0.1667, 0.8333, 0.2227], ["Si", 0.0, 0.0, 0.2227], ["Si", 0.1667, 0.3333, 0.2227], ["Si", 0.3333, 0.6667, 0.2227], ["Si", 0.3333, 0.1667, 0.2227], ["Si", 0.5, 0.5, 0.2227], ["Si", 0.6667, 0.8333, 0.2227], ["Si", 0.5, 1.0, 0.2227], ["Si", 0.6667, 0.3333, 0.2227], ["Si", 0.8333, 0.6667, 0.2227], ["Si", 0.8333, 0.1667, 0.2227], ["C", 0.1667, 0.6667, 0.2367], ["C", 0.3333, 0.0, 0.2367], ["C", 0.1667, 0.1667, 0.2367], ["C", 0.3333, 0.5, 0.2367], ["C", 0.5, 0.8333, 0.2367], ["C", 0.5, 0.3333, 0.2367], ["C", 0.6667, 0.6667, 0.2367], ["C", 0.8333, 0.0, 0.2367], ["C", 0.6667, 0.1667, 0.2367], ["C", 0.8333, 0.5, 0.2367], ["C", 0.0, 0.8333, 0.2367], ["C", 0.0, 0.3333, 0.2367], ["H", 0.1667, 0.6667, 0.2603], ["H", 0.3333, 0.0, 0.2603], ["H", 0.1667, 0.1667, 0.2603], ["H", 0.3333, 0.5, 0.2603], ["H", 0.5, 0.8333, 0.2603], ["H", 0.5, 0.3333, 0.2603], ["H", 0.6667, 0.6667, 0.2603], ["H", 0.8333, 0.0, 0.2603], ["H", 0.6667, 0.1667, 0.2603], ["H", 0.8333, 0.5, 0.2603], ["H", 0.0, 0.8333, 0.2603], ["H", 0.0, 0.3333, 0.2603], ["Y", 0.9943, 0.8421, 0.6752], ["O", 0.4704, 0.8263, 0.7546], ["O", 0.6671, 0.3337, 0.643], ["O", 0.1684, 0.8539, 0.6426], ["Y", 0.5126, 0.1426, 0.9297], ["O", 0.9336, 0.3413, 0.8495], ["O", 0.3215, 0.6587, 0.6462], ["Y", 0.0749, 0.7157, 0.8045], ["O", 0.861, 0.5054, 0.8057], ["O", 0.9932, 0.4925, 0.6421], ["O", 0.2135, 0.5573, 0.8108], ["O", 0.4969, 0.9869, 0.963], ["Y", 0.2245, 0.5491, 0.8616], ["O", 0.4761, 0.3247, 0.6991], ["Y", 0.4394, 0.2959, 0.8625], ["O", 0.8102, 0.9469, 0.7539], ["Y", 0.6768, 0.0545, 0.7453], ["O", 0.3358, 0.0514, 0.7646], ["O", 0.4635, 0.2982, 0.8084], ["O", 0.8125, 0.7011, 0.7037], ["Y", 0.1607, 0.0008, 0.9369], ["O", 0.0155, 0.9978, 0.9037], ["O", 0.803, 0.9621, 0.8544], ["Y", 0.637, 0.7316, 0.8633], ["O", 0.1001, 0.6836, 0.8548], ["O", 0.5129, 0.1164, 0.8524], ["Y", 0.3292, 0.4292, 0.9268], ["O", 0.2999, 0.9325, 0.9099], ["O", 0.8283, 0.1687, 0.6412], ["Y", 0.512, 0.1078, 0.8018], ["O", 0.836, 0.1662, 0.9637], ["Y", 0.6727, 0.7151, 0.7345], ["O", 0.6347, 0.7137, 0.8096], ["Y", 0.4525, 0.2833, 0.7465], ["O", 0.3317, 0.1773, 0.6431], ["O", 0.0097, 0.8824, 0.8015], ["Y", 0.9949, 0.1594, 0.6676], ["O", 0.8409, 0.4293, 0.6997], ["Y", 0.8749, 0.3379, 0.932], ["O", 0.9217, 0.2898, 0.7595], ["Y", 0.8487, 0.4523, 0.7486], ["O", 0.7076, 0.2943, 0.8973], ["Y", 0.6575, 0.5163, 0.8052], ["O", 0.4533, 0.3131, 0.9106], ["Y", 0.1452, 0.6756, 0.934], ["O", 0.2311, 0.2461, 0.7598], ["O", 0.2622, 0.3622, 0.8729], ["Y", 0.3422, 0.0232, 0.6715], ["O", 0.323, 0.6685, 0.9643], ["O", 0.6528, 0.0131, 0.8002], ["Y", 0.8295, 0.945, 0.8036], ["O", 0.2757, 0.6021, 0.9085], ["O", 0.9339, 0.5582, 0.9102], ["Y", 0.6892, 0.5094, 0.674], ["O", 0.0109, 0.5015, 0.9645], ["O", 0.9269, 0.2031, 0.9017], ["O", 0.6504, 0.5169, 0.7562], ["O", 0.4406, 0.7344, 0.8528], ["Y", 0.0111, 0.3549, 0.8039], ["Y", 0.7249, 0.1252, 0.8698], ["Y", 0.2898, 0.9204, 0.8612], ["O", 0.8259, 0.1226, 0.7036], ["O", 0.587, 0.6596, 0.909], ["O", 0.8428, 0.6695, 0.6426], ["O", 0.6329, 0.9918, 0.9085], ["O", 0.5146, 0.017, 0.7027], ["O", 0.5026, 0.0038, 0.6437], ["Y", 0.4403, 0.7574, 0.803], ["O", 0.5007, 0.5007, 0.9623], ["Y", 0.0978, 0.5532, 0.6811], ["Y", 0.282, 0.846, 0.7416], ["O", 0.6724, 0.8433, 0.9633], ["O", 0.1715, 0.3325, 0.6417], ["Y", 0.4966, 0.7951, 0.9329], ["O", 0.3441, 0.1567, 0.9627], ["Y", 0.048, 0.1401, 0.8673], ["O", 0.2317, 0.0889, 0.85], ["O", 0.0323, 0.1632, 0.8141], ["Y", 0.3468, 0.4104, 0.6767], ["Y", 0.7091, 0.2038, 0.6761], ["O", 0.1546, 0.8323, 0.9653], ["O", 0.0797, 0.0572, 0.6989], ["Y", 0.8667, 0.4972, 0.8649], ["Y", 0.0365, 0.1872, 0.7343], ["O", 0.6746, 0.3317, 0.9605], ["O", 0.8284, 0.663, 0.9633], ["O", 0.9898, 0.9891, 0.6408], ["O", 0.1335, 0.3715, 0.6989], ["O", 0.1891, 0.7971, 0.6972], ["O", 0.996, 0.9986, 0.9651], ["O", 0.5029, 0.6367, 0.7001], ["Y", 0.2, 0.1067, 0.799], ["Y", 0.5093, 0.8124, 0.6722], ["O", 0.3202, 0.8817, 0.8115], ["O", 0.6642, 0.5232, 0.8556], ["O", 0.1738, 0.3295, 0.9613], ["O", 0.6353, 0.2384, 0.7597], ["Y", 0.85, 0.0122, 0.9326], ["Y", 0.6787, 0.5275, 0.9319], ["O", 0.0779, 0.6565, 0.7582], ["O", 0.5138, 0.5045, 0.6431], ["O", 0.6691, 0.8397, 0.643]]}, "definitions": "The barrier for holes is the channel's valence edge less the insulator's, and that for electrons is the insulator's conduction edge less the channel's. By our own rule, the glass's valence edge passes over one filled level for every 20 anions, which in oxides usually puts it 0.2 to 0.7 eV under the highest, and with nitrogen can put it further. Its conduction edge passes over up to as many empty levels that are spread over fewer than ten atoms.", "notes_on_the_results": {"known_limit": "Against 12 measured cases on GaN and SiC, ten of this method's conduction edges were within about 0.8 eV, as often high as low. MgO's was about 3 eV too low, and that of an oxide of Al and Ti 1.5 eV too high. So a change in the barrier for electrons between insulators was no better than predicting none. "}, "run_times": ["r²SCAN and HSE06 on the channel's crystal (8 atoms): 8 s on 16 vCPUs (Intel Xeon).", "melt, quench and vibrations of the glass with PET-MAD, 6 runs (100 atoms): 794 to 1,457 s each on 4 vCPUs (AMD EPYC, Intel Xeon).", "r²SCAN relaxation of the glass in the DFT code, 6 runs (100 atoms): 71 to 793 s each on 16 vCPUs (AMD EPYC, Intel Xeon).", "levels of the glass in the DFT code, once with HSE06 and twice with dielectric-dependent PBE0, 6 runs (100 atoms): 268 to 374 s each on 16 vCPUs (AMD EPYC, Intel Xeon).", "melt and quench of the insulator on the channel with PET-MAD, 10 runs (270 atoms): 804 to 2,612 s each on 16 vCPUs (AMD EPYC, Intel Xeon).", "r²SCAN relaxation of the stack in the DFT code, 10 runs (366 atoms): 204 to 384 s each on 16 vCPUs (AMD EPYC, Intel Xeon)."]}